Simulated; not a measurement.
{"series": "A free film of rock salt (Fm-3m) ZnO with (110) faces, 10 layers of cations thick, in a 2×2 cell, at its crystal's own lattice, with both faces ended alike", "what_changes": "the ending", "about": "These values are gathered from the members' own records, and the series may have further members that aren't given here. A pair of members is compared in the methods that have both. The methods disagree on it if two put it in opposite orders, each by more than any stated margin, and it's otherwise too close to tell if one is within that margin. Signs are counted likewise. A percentage is null where the mean size is within the margin. Agreement between methods doesn't show that they're right.", "quantities": [{"quantity": "the mean surface energy of its two faces, against free H2O at 0 K, in J/m²", "methods_and_checks": ["Single points, in VASP unless another code is named, on r²SCAN+rVV10 structures that the learned potential PET-MAD searched, at 0 K with static nuclei. One-shot HSE06 is HSE06's energy and levels on r²SCAN+rVV10's orbitals, without self-consistency. r²SCAN+rVV10's adsorption energies of water, with no vibrations, against 10 heats measured on oxides' powders: 39% off on average (our mark is 25%), and 10 are too large in size; the changes between them are 59% off (mark 50%), and 26 of 33 go the right way. This missed our marks. r²SCAN+rVV10's adsorption energies of water and ammonia, with no vibrations, against 6 from thermal desorption off single faces of TiO2 and MgO: 24% off on average (our mark is 25%), and 5 are too large in size; the changes between them are 40% off (mark 50%), and 6 of 6 go the right way. This met our marks. r²SCAN+rVV10's surface energies with water, against 7 measured on powders: 62% off on average (our mark is 25%), and 0 are too large in size; the changes between them are 92% off (mark 50%), and 13 of 17 go the right way. This missed our marks. A search with twice the effort, from another seed, found a lower form, by over 0.02 J/m², in 3 of 34 films with an ending or moved ions that keep their phase. The largest gain was 0.09 J/m², or 8% of their mean surface energy. The records give the forms so found, but a film with no such start may have missed as much."], "members": [{"member": "3 × (H2O taken up) on each face", "r²SCAN+rVV10": 0.13, "r²SCAN": -0.005, "PBEsol": -0.036, "LDA": -0.227, "one-shot HSE06": -0.009}, {"member": "5 × (H2O taken up) on each face", "note": "Some of its molecules are on no cation, and its levels depend on how those are turned, so they aren't compared.", "r²SCAN+rVV10": -0.458, "r²SCAN": -0.497, "PBEsol": -0.503, "LDA": -0.932, "one-shot HSE06": -0.382}], "agreement": {"margin": 0.02, "all methods": {"on_each_member's_sign": {"agree": 1, "disagree": 1}, "on_each_pair's_order": {"agree": 1, "disagree": 0}}, "r²SCAN against r²SCAN+rVV10": {"on_each_member's_sign": {"agree": 1, "disagree": 0, "too_close_to_tell": 1}, "on_each_pair's_order": {"agree": 1, "disagree": 0}, "mean_difference": -0.087, "mean_absolute_difference_as_percent_of_the_mean_size": 29.6, "mean_absolute_difference_in_changes_between_members_as_percent_of_their_mean_size": 16.3}, "PBEsol against r²SCAN+rVV10": {"on_each_member's_sign": {"agree": 1, "disagree": 1}, "on_each_pair's_order": {"agree": 1, "disagree": 0}, "mean_difference": -0.105, "mean_absolute_difference_as_percent_of_the_mean_size": 35.9, "mean_absolute_difference_in_changes_between_members_as_percent_of_their_mean_size": 20.6}, "LDA against r²SCAN+rVV10": {"on_each_member's_sign": {"agree": 1, "disagree": 1}, "on_each_pair's_order": {"agree": 1, "disagree": 0}, "mean_difference": -0.415, "mean_absolute_difference_as_percent_of_the_mean_size": 141.3, "mean_absolute_difference_in_changes_between_members_as_percent_of_their_mean_size": 19.9}, "one-shot HSE06 against r²SCAN+rVV10": {"on_each_member's_sign": {"agree": 1, "disagree": 0, "too_close_to_tell": 1}, "on_each_pair's_order": {"agree": 1, "disagree": 0}, "mean_difference": -0.0315, "mean_absolute_difference_as_percent_of_the_mean_size": 36.6, "mean_absolute_difference_in_changes_between_members_as_percent_of_their_mean_size": 36.6}}}, {"quantity": "the film's energy over the compound's usual crystal, against free H2O at 0 K, in meV per cation", "methods_and_checks": ["Single points, in VASP unless another code is named, on r²SCAN+rVV10 structures that the learned potential PET-MAD searched, at 0 K with static nuclei. One-shot HSE06 is HSE06's energy and levels on r²SCAN+rVV10's orbitals, without self-consistency. r²SCAN+rVV10's adsorption energies of water, with no vibrations, against 10 heats measured on oxides' powders: 39% off on average (our mark is 25%), and 10 are too large in size; the changes between them are 59% off (mark 50%), and 26 of 33 go the right way. This missed our marks. r²SCAN+rVV10's adsorption energies of water and ammonia, with no vibrations, against 6 from thermal desorption off single faces of TiO2 and MgO: 24% off on average (our mark is 25%), and 5 are too large in size; the changes between them are 40% off (mark 50%), and 6 of 6 go the right way. This met our marks. r²SCAN+rVV10's surface energies with water, against 7 measured on powders: 62% off on average (our mark is 25%), and 0 are too large in size; the changes between them are 92% off (mark 50%), and 13 of 17 go the right way. This missed our marks. A search with twice the effort, from another seed, found a lower form, by over 0.02 J/m², in 3 of 34 films with an ending or moved ions that keep their phase. The largest gain was 0.09 J/m², or 8% of their mean surface energy. The records give the forms so found, but a film with no such start may have missed as much."], "members": [{"member": "3 × (H2O taken up) on each face", "r²SCAN+rVV10": 168.8, "r²SCAN": 202.5, "PBEsol": 220.6, "LDA": 180.3, "one-shot HSE06": 255.2}, {"member": "5 × (H2O taken up) on each face", "note": "Some of its molecules are on no cation, and its levels depend on how those are turned, so they aren't compared.", "r²SCAN+rVV10": 74.7, "r²SCAN": 123.8, "PBEsol": 145.9, "LDA": 67.4, "one-shot HSE06": 195.5}], "agreement": {"margin": 3.0, "all methods": {"on_each_member's_sign": {"agree": 2, "disagree": 0}, "on_each_pair's_order": {"agree": 1, "disagree": 0}}, "r²SCAN against r²SCAN+rVV10": {"on_each_member's_sign": {"agree": 2, "disagree": 0}, "on_each_pair's_order": {"agree": 1, "disagree": 0}, "mean_difference": 41.4, "mean_absolute_difference_as_percent_of_the_mean_size": 34.0, "mean_absolute_difference_in_changes_between_members_as_percent_of_their_mean_size": 16.4}, "PBEsol against r²SCAN+rVV10": {"on_each_member's_sign": {"agree": 2, "disagree": 0}, "on_each_pair's_order": {"agree": 1, "disagree": 0}, "mean_difference": 61.5, "mean_absolute_difference_as_percent_of_the_mean_size": 50.5, "mean_absolute_difference_in_changes_between_members_as_percent_of_their_mean_size": 20.6}, "LDA against r²SCAN+rVV10": {"on_each_member's_sign": {"agree": 2, "disagree": 0}, "on_each_pair's_order": {"agree": 1, "disagree": 0}, "mean_difference": 2.1, "mean_absolute_difference_as_percent_of_the_mean_size": 7.7, "mean_absolute_difference_in_changes_between_members_as_percent_of_their_mean_size": 20.0}, "one-shot HSE06 against r²SCAN+rVV10": {"on_each_member's_sign": {"agree": 2, "disagree": 0}, "on_each_pair's_order": {"agree": 1, "disagree": 0}, "mean_difference": 104.0, "mean_absolute_difference_as_percent_of_the_mean_size": 85.1, "mean_absolute_difference_in_changes_between_members_as_percent_of_their_mean_size": 36.6}}}, {"quantity": "the film's gap, in eV", "methods_and_checks": ["Single points, in VASP unless another code is named, on r²SCAN+rVV10 structures that the learned potential PET-MAD searched, at 0 K with static nuclei. One-shot HSE06 is HSE06's energy and levels on r²SCAN+rVV10's orbitals, without self-consistency. The crystals' ionisation energies in HSE06, one-shot or self-consistent, against 9 from photoemission on oxides and GaN: 7% off on average (our mark is 10%), and 3 are too large in size; the changes between them are 71% off (mark 50%), and 24 of 27 go the right way. This missed our marks. A search with twice the effort, from another seed, found a lower form, by over 0.02 J/m², in 3 of 34 films with an ending or moved ions that keep their phase. The largest gain was 0.09 J/m², or 8% of their mean surface energy. The records give the forms so found, but a film with no such start may have missed as much. With hydrogen on the faces, the levels depend on which of several nearly tied arrangements is lowest. In 33 of our first 94 watered films with several forms, those within 0.1 eV of each other differed by over 0.5 eV in the vacuum's step, and by up to 1.9 eV, or 30% of an ionisation energy. One-shot gaps are wider than self-consistent ones by 10% in TiO2, 32% in CeO2, and within 5% of them in our other compounds that had both."], "members": [{"member": "3 × (H2O taken up) on each face", "r²SCAN+rVV10": 1.83, "one-shot HSE06": 3.07}, {"member": "5 × (H2O taken up) on each face", "note": "Some of its molecules are on no cation, and its levels depend on how those are turned, so they aren't compared."}, {"member": "3 × (HF taken up) on each face", "r²SCAN+rVV10": 1.85, "one-shot HSE06": 3.09}], "agreement": {"margin": 0.05, "one-shot HSE06 against r²SCAN+rVV10": {"on_each_member's_sign": {"agree": 2, "disagree": 0}, "on_each_pair's_order": {"agree": 0, "disagree": 0, "too_close_to_tell": 1}, "mean_difference": 1.24, "mean_absolute_difference_as_percent_of_the_mean_size": 67.4, "mean_absolute_difference_in_changes_between_members_as_percent_of_their_mean_size": null}}}, {"quantity": "the crystal's ionisation energy through the film's faces, as their mean, in eV", "methods_and_checks": ["Single points, in VASP unless another code is named, on r²SCAN+rVV10 structures that the learned potential PET-MAD searched, at 0 K with static nuclei. One-shot HSE06 is HSE06's energy and levels on r²SCAN+rVV10's orbitals, without self-consistency. The crystals' ionisation energies in HSE06, one-shot or self-consistent, against 9 from photoemission on oxides and GaN: 7% off on average (our mark is 10%), and 3 are too large in size; the changes between them are 71% off (mark 50%), and 24 of 27 go the right way. This missed our marks. A search with twice the effort, from another seed, found a lower form, by over 0.02 J/m², in 3 of 34 films with an ending or moved ions that keep their phase. The largest gain was 0.09 J/m², or 8% of their mean surface energy. The records give the forms so found, but a film with no such start may have missed as much. With hydrogen on the faces, the levels depend on which of several nearly tied arrangements is lowest. In 33 of our first 94 watered films with several forms, those within 0.1 eV of each other differed by over 0.5 eV in the vacuum's step, and by up to 1.9 eV, or 30% of an ionisation energy. One-shot gaps are wider than self-consistent ones by 10% in TiO2, 32% in CeO2, and within 5% of them in our other compounds that had both."], "members": [{"member": "3 × (H2O taken up) on each face", "r²SCAN+rVV10": 4.51, "one-shot HSE06": 5.52}, {"member": "5 × (H2O taken up) on each face", "note": "Some of its molecules are on no cation, and its levels depend on how those are turned, so they aren't compared."}, {"member": "3 × (HF taken up) on each face", "r²SCAN+rVV10": 6.0, "one-shot HSE06": 7.02}], "agreement": {"margin": 0.05, "one-shot HSE06 against r²SCAN+rVV10": {"on_each_member's_sign": {"agree": 2, "disagree": 0}, "on_each_pair's_order": {"agree": 1, "disagree": 0}, "mean_difference": 1.01, "mean_absolute_difference_as_percent_of_the_mean_size": 19.3, "mean_absolute_difference_in_changes_between_members_as_percent_of_their_mean_size": 0.7}}}, {"quantity": "the energy of the change from the bare film, against free H2O at 0 K, in eV for each (H2O taken up)", "methods_and_checks": ["Single points, in VASP unless another code is named, on r²SCAN+rVV10 structures that the learned potential PET-MAD searched, at 0 K with static nuclei. One-shot HSE06 is HSE06's energy and levels on r²SCAN+rVV10's orbitals, without self-consistency. r²SCAN+rVV10's adsorption energies of water, with no vibrations, against 10 heats measured on oxides' powders: 39% off on average (our mark is 25%), and 10 are too large in size; the changes between them are 59% off (mark 50%), and 26 of 33 go the right way. This missed our marks. r²SCAN+rVV10's adsorption energies of water and ammonia, with no vibrations, against 6 from thermal desorption off single faces of TiO2 and MgO: 24% off on average (our mark is 25%), and 5 are too large in size; the changes between them are 40% off (mark 50%), and 6 of 6 go the right way. This met our marks. r²SCAN+rVV10's surface energies with water, against 7 measured on powders: 62% off on average (our mark is 25%), and 0 are too large in size; the changes between them are 92% off (mark 50%), and 13 of 17 go the right way. This missed our marks. A search with twice the effort, from another seed, found a lower form, by over 0.02 J/m², in 3 of 34 films with an ending or moved ions that keep their phase. The largest gain was 0.09 J/m², or 8% of their mean surface energy. The records give the forms so found, but a film with no such start may have missed as much."], "members": [{"member": "3 × (H2O taken up) on each face", "r²SCAN+rVV10": -2.017, "r²SCAN": -1.883, "PBEsol": -1.756, "LDA": -2.193, "one-shot HSE06": -1.754}, {"member": "5 × (H2O taken up) on each face", "note": "Some of its molecules are on no cation, and its levels depend on how those are turned, so they aren't compared.", "r²SCAN+rVV10": -1.587, "r²SCAN": -1.444, "PBEsol": -1.353, "LDA": -1.767, "one-shot HSE06": -1.291}], "agreement": {"margin": 0.03, "all methods": {"on_each_member's_sign": {"agree": 2, "disagree": 0}, "on_each_pair's_order": {"agree": 1, "disagree": 0}}, "r²SCAN against r²SCAN+rVV10": {"on_each_member's_sign": {"agree": 2, "disagree": 0}, "on_each_pair's_order": {"agree": 1, "disagree": 0}, "mean_difference": 0.138, "mean_absolute_difference_as_percent_of_the_mean_size": 7.7, "mean_absolute_difference_in_changes_between_members_as_percent_of_their_mean_size": 2.1}, "PBEsol against r²SCAN+rVV10": {"on_each_member's_sign": {"agree": 2, "disagree": 0}, "on_each_pair's_order": {"agree": 1, "disagree": 0}, "mean_difference": 0.247, "mean_absolute_difference_as_percent_of_the_mean_size": 13.7, "mean_absolute_difference_in_changes_between_members_as_percent_of_their_mean_size": 6.3}, "LDA against r²SCAN+rVV10": {"on_each_member's_sign": {"agree": 2, "disagree": 0}, "on_each_pair's_order": {"agree": 1, "disagree": 0}, "mean_difference": -0.178, "mean_absolute_difference_as_percent_of_the_mean_size": 9.9, "mean_absolute_difference_in_changes_between_members_as_percent_of_their_mean_size": 0.9}, "one-shot HSE06 against r²SCAN+rVV10": {"on_each_member's_sign": {"agree": 2, "disagree": 0}, "on_each_pair's_order": {"agree": 1, "disagree": 0}, "mean_difference": 0.279, "mean_absolute_difference_as_percent_of_the_mean_size": 15.5, "mean_absolute_difference_in_changes_between_members_as_percent_of_their_mean_size": 7.7}}}, {"quantity": "the mean surface stress, in N/m", "methods_and_checks": ["Single points, in VASP unless another code is named, on r²SCAN+rVV10 structures that the learned potential PET-MAD searched, at 0 K with static nuclei. One-shot HSE06 is HSE06's energy and levels on r²SCAN+rVV10's orbitals, without self-consistency. It hasn't been checked against measurements. A search with twice the effort, from another seed, found a lower form, by over 0.02 J/m², in 3 of 34 films with an ending or moved ions that keep their phase. The largest gain was 0.09 J/m², or 8% of their mean surface energy. The records give the forms so found, but a film with no such start may have missed as much."], "members": [{"member": "3 × (H2O taken up) on each face", "r²SCAN+rVV10": -1.59}, {"member": "5 × (H2O taken up) on each face", "note": "Some of its molecules are on no cation, and its levels depend on how those are turned, so they aren't compared.", "r²SCAN+rVV10": -2.03}, {"member": "3 × (HF taken up) on each face", "r²SCAN+rVV10": -0.89}]}]}